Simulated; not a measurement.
{"guest": "Sc", "face": "C54-TiSi₂(131)", "about": "Sc in place of Ti, from the face inwards. That bears on whether it gathers at the face of a growing film of TiSi2, or is buried in it. The face was cut from the crystal with a = 4.81, b = 8.27, c = 8.54 Å, with Si and Ti outermost.", "method": "Plane-wave PAW DFT in VASP 6.6.1, with its usual datasets at 450 eV. rev-vdW-DF2 made the structures, from the proposals of the learned potential PET-MAD. RPBE, BEEF-vdW and r²SCAN+rVV10 are single points on those, with all lengths scaled to each one's own lattice. The face is an ideal one, in a small cell with no other defect, and energies are electronic unless they say otherwise. The slab is Ti20Si40, 9.8 Å thick with its lowest 18 atoms held, in a cell of 0.74 nm² by 23.3 Å. Its k-mesh is 3×2 shifted for structures and 4×4 shifted for energies, which are extrapolated from a Gaussian smearing of 0.2 eV, and have a dipole correction. The slab's runs have no spin, and each state was tested for a magnet from one start in rev-vdW-DF2. Against rev-vdW-DF2's, lengths are +0.7% in RPBE, -0.1% in BEEF-vdW, -0.4% in r²SCAN+rVV10. The guest is counted from solid Sc, and the atom that it replaces from solid Ti, which needn't be in equilibrium with this compound.", "search": "One Ti atom was replaced in each of 4 of its planes. At each site, PET-MAD relaxed 32 starts up to 1.5 Å off the site, and DFT the lowest one or two that stayed within 2.4 Å of it and left the other atoms on theirs. Any structure in which whole planes of the film had slid was set aside, even if lower, since these values are for the unfaulted film. The guest may be lower between the atoms, on top of the face, or where a neighbour has filled the site, none of which is sought here, and nor is any barrier.", "known_errors": ["Our check against measurements, mostly quoted ones, had only lone atoms in pure metals, with no halogen and only two on a lattice site. It added the interstitials' zero-point energies. For the deepest H's energy against the enthalpy of solution in the bulk, in 14 cases (H), rev-vdW-DF2 was off by a mean 0.11 eV (24% of their mean size), and by 21% in the changes between them, which met our mark. The first figure is 42% in RPBE, 52% in BEEF-vdW and 23% in r²SCAN+rVV10. For the face's state against the deepest, beside the enthalpy of segregation, in 15 cases (C, S, Si and H), rev-vdW-DF2 was off by a mean 0.29 eV (23% of their mean size), and by 56% in the changes between them, which missed our mark. The first figure is 25% in RPBE, 25% in BEEF-vdW and 30% in r²SCAN+rVV10. Those on a lattice site were off by 0.70 eV (50%) and 0.75 eV (79%), against measurements that we had marked beforehand as weak.", "In random samples, the differences between a case's states and tops moved by a mean 0.01 eV (1% of their mean size) and at most 0.10 eV, in 174 cases, with two more k-points each way in rev-vdW-DF2. Lone atoms' formation energies then moved by a mean 0.01 eV (1% of their mean size) and at most 0.14 eV, in 171 cases. The Bader charges' grid wasn't tested.", "Our DFT code, a second code with its own datasets, differed on the energies between states and tops by a mean 0.02 eV (1% of their mean size) and at most 0.14 eV, in 122 cases, and in r²SCAN+rVV10 by a mean 0.02 eV (1% of their mean size) and at most 0.15 eV, in 122 cases. It didn't repeat the formation energies.", "On lattice sites, a larger slab moved those differences in rev-vdW-DF2 by a mean 0.11 eV (13% of their mean size) and at most 0.53 eV, in 18 cases, and the formation energies by a mean 0.09 eV (5% of their mean size) and at most 0.59 eV, in 20 cases.", "Between the atoms, a larger slab moved those differences in rev-vdW-DF2 by a mean 0.08 eV (4% of their mean size) and at most 0.37 eV, in 9 cases, and the formation energies by a mean 0.05 eV (4% of their mean size) and at most 0.20 eV, in 9 cases.", "With three times the starts, on the same potential, 1 of 119 states and 1 of 15 tops were new or over 0.05 eV lower."], "sites": [{"site_under_the_outermost_atoms_Å": 0.0, "the_guest_lies": "in the site", "formation_energy_eV": {"rev-vdW-DF2": -0.49, "RPBE": -0.4, "BEEF-vdW": -0.43, "r²SCAN+rVV10": -0.48, "range": "0.09 eV, 20% of their mean size", "signs": "agree"}, "energy_over_that_at_4.6_Å_eV": {"rev-vdW-DF2": -1.14, "RPBE": -1.14, "BEEF-vdW": -1.17, "r²SCAN+rVV10": -1.29, "range": "0.15 eV, 13% of their mean size", "signs": "agree"}, "in_rev-vdW-DF2": {"move_off_the_site_Å": 0.26, "height_over_the_clean_face's_outermost_atoms_Å": 0.21, "nearest_neighbours_Å": {"Si": [2.67, 2.68, 2.69, 2.88, 2.89, 2.89, 2.95], "Ti": [3.24]}, "bader_charge_e": 1.33, "largest_move_of_a_film_atom_Å": 0.1, "it_and_its_neighbours_Å": "Sc 0.00 0.00 0.21; Si -1.50 -2.04 -0.65; Si 0.62 2.47 -0.62; Si 1.52 -2.08 -0.56; Si 2.87 0.09 -0.02; Si 1.47 0.61 -2.19; Si -2.88 0.11 0.02; Si -1.38 0.63 -2.32; Ti -2.02 2.39 -0.61"}}, {"site_under_the_outermost_atoms_Å": 0.6, "the_guest_lies": "in the site", "formation_energy_eV": {"rev-vdW-DF2": 0.16, "RPBE": 0.25, "BEEF-vdW": 0.21, "r²SCAN+rVV10": 0.26, "range": "0.10 eV, 45% of their mean size", "signs": "agree"}, "energy_over_that_at_4.6_Å_eV": {"rev-vdW-DF2": -0.49, "RPBE": -0.5, "BEEF-vdW": -0.53, "r²SCAN+rVV10": -0.55, "range": "0.06 eV, 12% of their mean size", "signs": "agree"}, "in_rev-vdW-DF2": {"move_off_the_site_Å": 0.27, "height_over_the_clean_face's_outermost_atoms_Å": -0.35, "nearest_neighbours_Å": {"Si": [2.59, 2.64, 2.7, 2.74, 2.74, 2.84, 2.91, 2.94], "Ti": [3.19]}, "bader_charge_e": 1.29, "largest_move_of_a_film_atom_Å": 0.24, "it_and_its_neighbours_Å": "Sc 0.00 0.00 -0.35; Si -0.67 -2.46 0.07; Si 1.42 2.19 0.04; Si 0.67 -1.77 -2.28; Si -1.46 2.29 -0.01; Si 2.72 0.03 -0.65; Si -2.83 -0.02 -0.62; Si 1.43 0.61 -2.82; Si -1.37 0.62 -2.88; Ti 2.08 -2.40 -0.04"}}, {"site_under_the_outermost_atoms_Å": 2.8, "the_guest_lies": "in the site", "formation_energy_eV": {"rev-vdW-DF2": 0.64, "RPBE": 0.75, "BEEF-vdW": 0.75, "r²SCAN+rVV10": 0.81, "range": "0.17 eV, 23% of their mean size", "signs": "agree"}, "energy_over_that_at_4.6_Å_eV": {"rev-vdW-DF2": -0.01, "RPBE": 0.0, "BEEF-vdW": 0.0, "r²SCAN+rVV10": 0.0, "range": "0.01 eV, of values near zero", "signs": "too near zero to tell"}, "in_rev-vdW-DF2": {"move_off_the_site_Å": 0.05, "height_over_the_clean_face's_outermost_atoms_Å": -2.77, "nearest_neighbours_Å": {"Si": [2.6, 2.61, 2.61, 2.63, 2.79, 2.79, 2.82, 2.84, 2.84, 2.88], "Ti": [3.11, 3.15, 3.25, 3.26]}, "bader_charge_e": 1.24, "largest_move_of_a_film_atom_Å": 0.12, "it_and_its_neighbours_Å": "Sc 0.00 0.00 -2.77; Si -1.46 2.10 -2.29; Si 1.44 2.09 -2.17; Si -0.70 -2.44 -2.18; Si 0.67 -1.75 -4.62; Si -2.79 -0.01 -2.80; Si 2.79 0.02 -2.87; Si -1.56 -0.58 -0.50; Si 1.40 0.65 -5.15; Si 1.50 -0.64 -0.44; Si -1.41 0.66 -5.20; Ti -0.07 1.44 -0.01; Ti 2.04 -2.35 -2.30; Ti -2.09 -1.73 -4.57; Ti -0.01 2.71 -4.58"}}, {"site_under_the_outermost_atoms_Å": 4.6, "the_guest_lies": "in the site", "formation_energy_eV": {"rev-vdW-DF2": 0.64, "RPBE": 0.74, "BEEF-vdW": 0.74, "r²SCAN+rVV10": 0.81, "range": "0.17 eV, 23% of their mean size", "signs": "agree"}, "in_rev-vdW-DF2": {"move_off_the_site_Å": 0.04, "height_over_the_clean_face's_outermost_atoms_Å": -4.56, "nearest_neighbours_Å": {"Si": [2.6, 2.6, 2.61, 2.61, 2.79, 2.8, 2.81, 2.83, 2.89, 2.9], "Ti": [3.21, 3.22, 3.22, 3.23]}, "bader_charge_e": 1.24, "largest_move_of_a_film_atom_Å": 0.1, "it_and_its_neighbours_Å": "Sc 0.00 0.00 -4.56; Si 0.70 2.42 -5.18; Si -1.41 -2.10 -5.18; Si 1.41 -2.11 -5.14; Si -0.71 1.77 -2.77; Si 2.79 0.02 -4.58; Si -2.80 0.01 -4.56; Si -1.46 -0.67 -2.25; Si 1.43 0.64 -6.91; Si -1.43 0.67 -6.98; Si 1.44 -0.67 -2.13; Ti -2.07 2.38 -5.16; Ti -0.01 -2.70 -2.81; Ti 0.01 -1.42 -7.45; Ti 2.07 1.75 -2.80"}}], "run_times": ["rev-vdW-DF2 single points on a crystal at several volumes in VASP, 3 runs (2 to 6 atoms): 442 to 784 s each on 16 vCPUs (AMD EPYC).", "RPBE single points on a crystal at several volumes in VASP, 3 runs (2 to 6 atoms): 56 to 281 s each on 16 vCPUs (AMD EPYC).", "BEEF-vdW single points on a crystal at several volumes in VASP, 3 runs (2 to 6 atoms): 542 to 917 s each on 16 vCPUs (AMD EPYC).", "r²SCAN+rVV10 single points on a crystal at several volumes in VASP, 3 runs (2 to 6 atoms): 160 to 1,004 s each on 16 vCPUs (AMD EPYC).", "a search with the learned potential PET-MAD, 5 runs (60 atoms): 34 to 63 s each on 16 vCPUs (AMD EPYC, Intel Xeon).", "rev-vdW-DF2 relaxation of a slab in VASP, with the learned potential PET-MAD choosing the steps, 6 runs (60 atoms): 890 to 2,211 s each on 16 vCPUs (AMD EPYC, Intel Xeon).", "rev-vdW-DF2 single point on a slab in VASP, with Bader's charges by critic2, 5 runs (60 atoms): 597 to 2,965 s each on 16 vCPUs (AMD EPYC, Intel Xeon).", "RPBE, BEEF-vdW and r²SCAN+rVV10 single points on a slab in VASP, 5 runs (60 atoms): 2,307 to 5,466 s each on 16 vCPUs (AMD EPYC, Intel Xeon).", "rev-vdW-DF2 test for spin in VASP, 5 runs (60 atoms): 1,679 to 6,475 s each on 16 vCPUs (AMD EPYC, Intel Xeon)."]}